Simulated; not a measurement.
{"title": "Selective deposition: binding and first reactions of EtSH [ethanethiol] on methylated amorphous SiO₂ (a model of SiOCH), with 2.8 Si–CH₃ and 1.4 OH per nm²", "notation": "A star marks what is bound to the surface.", "series": [{"series": "Selective deposition: EtSH [ethanethiol] on each surface", "what_changes": "the surface"}, {"series": "Selective deposition: each inhibitor on methylated amorphous SiO₂ (a model of SiOCH), with 2.8 Si–CH₃ and 1.4 OH per nm²", "what_changes": "the inhibitor"}], "method": {"slab": "The slab was cut from a glass that the learned potential PET-MAD-S 1.6 quenched from the melt, and that r²SCAN+rVV10 relaxed to zero stress. Its lower part is held, and the cut bonds there are capped with H or OH. That potential chose which silanols to condense, and CH₃ then took the place of four of the six OH that were left. One OH lies in the open, and the other is sheltered, on a Si that also bears a CH₃. r²SCAN+rVV10 relaxed that, and found none of a learned potential's annealed forms lower. For this record DFT relaxed all but the 34 held atoms of the slab's 109 (Si₂₉C₄H₂₀O₅₆), in a periodic cell of 12.05 by 12.04 Å at 91° (1.45 nm²) that is 30 Å high.", "dft": "Plane-wave PAW DFT, with a cutoff of 540 eV (around which the plane waves fade out), the Γ point alone, Gaussian smearing of 0.01 eV and a dipole correction. Each gas is one molecule in a box, at the same cutoff. Structures were converged on r²SCAN+rVV10's own forces, to 0.03 eV/Å unless a doubt says otherwise, by our optimiser, in which a learned potential only chooses the next point. Each energy is then a single point with a search for lower electronic states, magnetic ones included. The values in HSE06-D3(BJ), optB88-vdW, rev-vdW-DF2 and ωB97M-V are such single points on r²SCAN+rVV10's structures, and not those methods' own minima or saddles.", "search_for_poses": "Poses of the whole molecule were proposed by the learned potential PET-MAD-S 1.6.0 and another learned potential, from 240 starts and by brief heating. DFT relaxed 6 of the lowest. The bound state is the lowest that stayed whole, of those and of the reactions' own starts, and a lower one may exist.", "search_for_reactions": "The sorts of reaction were chosen by rule, from the molecule's groups and the face's sites. Each was searched with the potential PET-MAD (PET-MAD-S 1.6, learned from r²SCAN without spin), with D3(BJ) added, from many docked starts at a few sites of each kind and from the lowest poses, by climbing from half-made bonds and by driving them. A second search with a learned potential proposed further paths. DFT followed the likeliest paths of the likeliest sorts, going by their tops and by how firmly their products are held. A product is its own path's, and a lower one may lie at another site. A saddle has a negative curvature in DFT, and was followed down on both sides. No barrier was searched for between the gas, the bound state and a path's own start. A lower path, or another reaction altogether, may exist.", "warnings": "The optimiser's points go through the program's interface for dynamics, which can warn of a trajectory's energy whenever the search jumps to an unrelated structure. A real change of electronic state at a given structure shows against its single point, and is then listed as a doubt.", "states": "All of these are r²SCAN+rVV10's, unless a key names another method. An atom's number is its place in the cell, and a bonded neighbour is any atom within about 1.3 times the sum of the covalent radii, which at a saddle can be a mere contact. Energies count from the surface before the step, with any arriving gas far away. An imaginary wavenumber is from DFT's curvature along a direction that the optimiser's model gave, so its size is a lower limit. A slab's gap and edges are those of the whole thin slab at its k-points, surface states and underside included, so they aren't the material's own. Where a molecule has no bound empty level, its LUMO is a state of its box. The dipole is the whole cell's, and is positive where its positive end is on top. Lists of vibrations hold the other atoms still, and so can give a smaller imaginary one. Positions are those of the molecule and the atoms that hold it, with the vacuum along +z."}, "known_errors": ["This method's transition states missed our check against measurements: r²SCAN+rVV10 put 18 of 19, mostly of small molecules on silicon and metals, lower against the gas than experiments do, and was off by 0.38 eV on average (76% of their mean size, or 3.7 decades in a rate at 250 °C), and rev-vdW-DF2 by 0.30 eV (59%). A second check judged r²SCAN+rVV10's mean errors by pass marks that we fixed beforehand. Its measurements are mostly of small molecules, and its desorptions mostly of weakly bound ones, near 200 K. The 55 free-energy barriers to desorption from metals were 22% off, mostly too high, which passes, but is no better than guessing one value for all (rev-vdW-DF2 was 30% off, mostly too low, and misses). Without Au and Ag r²SCAN+rVV10's error is 32%, which would miss. The 31 on bare oxides and graphite were 18% off, which passes (rev-vdW-DF2 was 29% off, and misses). The 20 prefactors of desorption were 1.5 decades off, mostly too high, which only just passes, but is no better than guessing one value for all. The 16 free-energy barriers to a first reaction on metals were 26% off, mostly too low, which misses (rev-vdW-DF2 was 26% off, mostly too low, and misses). The 14 free-energy barriers to a layer's decomposition on metals were 51% off, mostly too high, which misses, and is no better than guessing one value for all (rev-vdW-DF2 was 50% off, and misses). The worst was four times too high, in a perfect layer that left its fragments no free site, and 3 more layers gave no value. The 10 chances that a precursor reacts at a collision were 4.2 decades off, too high in 8, which misses, and is no better than guessing one value for all (rev-vdW-DF2 was 4.0 decades off, too high in 8, and misses). About half of those references are our estimates from the dose that saturates a face, whereas the calculation is for its best site. The 12 chances that H₂ or CH₄ reacts at a collision with a metal were 1.6 decades off, too high in 12, which passes (rev-vdW-DF2 was 1.0 decades off, too high in 10, and passes). The 43 full layers' densities were 27% off, which misses. On metals the outcome was right for 42 of 43 molecules that react on heating, and 18 of 27 that leave whole, which misses. Another 5 of its slowest cases hadn't ended. No rate was checked for a precursor of Mo, Ru or Hf, on a native oxide, or for any precursor on a layer.", "In r²SCAN+rVV10, 39 bound states moved by 0.02 eV on average (1% of the binding), and by 0.2 eV at most. The tops of 34 fastest reactions moved by 0.11 eV (11% of the barrier): four were lower by 0.1 to 0.5 eV, and three were higher, the worst by 0.8 and 1.2 eV. Once a slower reaction's top fell by 0.5 eV, which made it the fastest. Both searches share their potentials and their rules for sites, so they can miss the same path.", "Outside the rates, energies are electronic ones, extrapolated to no smearing, with no zero-point, thermal or entropy terms and no spin–orbit coupling. They hold for this slab and coverage, and the slab's size wasn't varied for this case.", "The face is one ideal slab, without steps, defects or impurities other than any that its description names, and it carries one such molecule in each cell.", "These are calculated steps on ideal slabs, and no forecast of whether or where a film grows, even where the methods agree. A rule that we built on such steps called 22 of 50 published cases of selective deposition rightly (44%), where always saying “no selectivity” gets 25.", "The SiOCH slab may not be in its lowest form. "], "doubts": ["This is one patch of 1.5 nm² of one glass, whose sites differ from each other and from other patches'. It has strained small rings, and hollows about 5 Å deep. Its methyls are all on top, where a real low-k film also has them inside, and often pores."], "binding": {"value": {"quantity": "adsorption energy, which is negative where it binds. With its sign turned it's the barrier to desorption, if none lies in the way of adsorption", "eV": {"r²SCAN+rVV10": -0.62, "HSE06-D3(BJ)": -0.71, "optB88-vdW": -0.78, "rev-vdW-DF2": -0.61, "ωB97M-V": -0.63}, "agreement": "The slab's 5 methods with dispersion agree on the sign, and span 0.17 eV, or 27% of r²SCAN+rVV10's value."}, "relaxed_poses_above_the_lowest_in_r²SCAN+rVV10_eV": "0.00, 0.00, 0.01, 0.02, 0.09, 0.09. These are the relaxations' own energies, before any search for a lower magnetic state.", "held_by": "1 hydrogen bond between its S and the face's H", "shortest_distances_Å": {"its S to the face's H": 2.31}, "states": {"the surface alone": {"bonded_neighbours_Å": {"Si67": "O76 1.60, O59 1.62, O73 1.63, O61 1.63", "H107": "O106 0.96"}, "bader_charges_e": {"Si67": 3.36, "H107": 0.61}, "gap_eV": {"r²SCAN+rVV10": 6.29, "HSE06-D3(BJ)": 7.33}, "band_edges_from_the_vacuum_eV": {"r²SCAN+rVV10": {"highest_filled": -7.73, "lowest_empty": -1.43}, "HSE06-D3(BJ)": {"highest_filled": -8.57, "lowest_empty": -1.24}}, "dipole_e_Å": -0.13}, "the free molecule": {"bonded_neighbours_Å": {"S112": "H118 1.34, C111 1.82", "H118": "S112 1.34"}, "bader_charges_e": {"S112": 0.0, "H118": -0.06}, "homo_lumo_gap_eV": {"r²SCAN+rVV10": 5.41, "HSE06-D3(BJ)": 5.79}}, "the bound molecule": {"bonded_neighbours_Å": {"Si67": "O76 1.60, O59 1.62, O73 1.63, O61 1.63", "H107": "O106 0.97", "S112": "H118 1.34, C111 1.82", "H118": "S112 1.34"}, "bader_charges_e": {"Si67": 3.36, "H107": 0.62, "S112": -0.04, "H118": -0.01, "sum over the atoms from the gas": 0.04}, "gap_eV": {"r²SCAN+rVV10": 4.65, "HSE06-D3(BJ)": 5.45}, "dipole_e_Å": -0.3}}, "vibrations": {"method": "r²SCAN+rVV10, harmonic, with imaginary wavenumbers written as negative", "moving_atoms": "C2H6S", "zero_point_energy_less_the_reactants_eV": 0.03, "wavenumbers_per_cm": [3120, 3094, 3089, 3057, 3014, 2673, 1490, 1480, 1463, 1397, 1303, 1282, 1122, 1068, 988, 867, 734, 657, 382, 324, 256, 95, 86, 76, 69, 46, 35]}, "positions_Å": "O59 16.21 -2.79 12.87; O61 14.97 -0.42 13.26; Si67 15.58 -1.76 13.95; O73 14.50 -2.54 14.88; O76 16.75 -1.31 14.95; O106 11.10 0.87 15.91; H107 12.00 0.54 16.06; C110 15.46 3.00 15.49; C111 14.12 2.32 15.70; S112 14.19 0.83 16.74; H113 15.33 3.90 14.88; H114 15.90 3.28 16.45; H115 16.15 2.34 14.98; H116 13.42 2.97 16.23; H117 13.66 2.07 14.74; H118 15.12 0.17 16.03"}, "reactions": [{"sort": "condensation of its S–H with the face's O–H group", "equation": "OH* + EtSH → SEt* + H₂O", "reacting_bonds": {"where_the_path's_search_began": "in place of an OH bonded to one Si, with the molecule's hydrogen going straight to the OH", "bonds_to_form": ["H118–O106", "Si71–S112"], "bonds_to_break": ["S112–H118", "Si71–O106"]}, "outcome": "One saddle was found on the path.", "clusters": "A value “on a cluster” is the slab's in ωB97M-V, plus the named method's less ωB97M-V's on C2H10O4SSi, which is cut from each structure around the reacting atoms, with H on its 3 cut bonds. A gas is its own cluster. Those runs are the DFT code's, all-electron and scalar-relativistic, with the functionals in x2c-TZVPPall with added diffuse functions, and with no counterpoise correction. CCSD(T) is on restricted Hartree–Fock orbitals, with a frozen core and frozen natural orbitals, in x2c-TZVPPall, and MP2 adds the step to x2c-QZVPPall with diffuse functions, without extrapolating. Whatever the cluster leaves out, such as most of a molecule's binding by dispersion, stays the hybrid's. As a test of the cut, the change from r²SCAN+rVV10 to ωB97M-V in the barrier differs by 0.01 eV between cluster and slab, or 1% of that value.", "values": [{"quantity": "barrier, from the bound molecule to the highest saddle", "eV": {"r²SCAN+rVV10": 1.64, "HSE06-D3(BJ)": 1.7, "optB88-vdW": 1.73, "rev-vdW-DF2": 1.6, "ωB97M-V": 1.79}, "agreement": "The slab's 5 methods with dispersion span 0.19 eV, or 12% of r²SCAN+rVV10's value."}, {"quantity": "energy of the highest saddle, from the reactants apart", "eV": {"r²SCAN+rVV10": 1.02, "CCSD(T) on a cluster": 1.28, "HSE06-D3(BJ)": 0.99, "optB88-vdW": 0.95, "rev-vdW-DF2": 0.99, "ωB97M-V": 1.16}, "agreement": "The slab's 5 methods with dispersion agree on the sign, and span 0.21 eV, or 21% of r²SCAN+rVV10's value."}, {"quantity": "reaction energy with all the products on the surface, from the reactants apart", "eV": {"r²SCAN+rVV10": 0.02, "CCSD(T) on a cluster": 0.06, "HSE06-D3(BJ)": -0.07, "optB88-vdW": -0.09, "rev-vdW-DF2": 0.04, "ωB97M-V": 0.03}, "agreement": "The slab's 5 methods with dispersion disagree on the sign, and span 0.13 eV."}, {"quantity": "reaction energy with the by-product in the gas, from the reactants apart", "eV": {"r²SCAN+rVV10": 0.39, "CCSD(T) on a cluster": 0.38, "HSE06-D3(BJ)": 0.25, "optB88-vdW": 0.28, "rev-vdW-DF2": 0.34, "ωB97M-V": 0.36}, "agreement": "The slab's 5 methods with dispersion agree on the sign, and span 0.14 eV, or 36% of r²SCAN+rVV10's value."}, {"quantity": "desorption energy of the by-product, which includes the surface's relaxation afterwards, with no barrier searched for", "eV": {"r²SCAN+rVV10": 0.36, "CCSD(T) on a cluster": 0.32, "HSE06-D3(BJ)": 0.32, "optB88-vdW": 0.37, "rev-vdW-DF2": 0.3, "ωB97M-V": 0.33}, "agreement": "The slab's 5 methods with dispersion agree on the sign, and span 0.07 eV, or 19% of r²SCAN+rVV10's value."}], "states": [{"state": "the path's start", "is": "a minimum", "energy_eV": -0.51, "lengths_Å": {"H118–O106": 3.8, "Si71–S112": 3.88, "S112–H118": 1.34, "Si71–O106": 1.61}, "bonded_neighbours_Å": {"Si71": "O106 1.61, O78 1.62, O65 1.62, O66 1.65", "O106": "H107 0.97, Si71 1.61", "S112": "H118 1.34, C111 1.83", "H118": "S112 1.34"}, "bader_charges_e": {"Si71": 3.35, "O106": -1.47, "S112": -0.03, "H118": -0.04, "sum over the atoms from the gas": 0.04}, "gap_eV": {"r²SCAN+rVV10": 5.14, "HSE06-D3(BJ)": 5.92}, "dipole_e_Å": 0.11}, {"state": "the saddle", "is": "a saddle", "energy_eV": 1.02, "lengths_Å": {"H118–O106": 1.11, "Si71–S112": 2.4, "S112–H118": 1.77, "Si71–O106": 1.8}, "angles_deg": {"S112–H118–O106": 128, "Si71–O106–H118": 94, "H118–S112–Si71": 61, "O106–Si71–S112": 75}, "imaginary_wavenumber_per_cm": 567, "bonded_neighbours_Å": {"Si71": "O78 1.63, O66 1.66, O65 1.67, O106 1.80, S112 2.40", "O106": "H107 0.97, H118 1.11, Si71 1.80", "S112": "C111 1.83, Si71 2.40", "H118": "O106 1.11"}, "bader_charges_e": {"Si71": 3.27, "O106": -1.33, "S112": -0.62, "H118": 0.54}, "gap_eV": {"r²SCAN+rVV10": 4.7, "HSE06-D3(BJ)": 5.42}, "dipole_e_Å": -0.01}, {"state": "the path's end", "is": "a minimum", "energy_eV": 0.02, "lengths_Å": {"H118–O106": 0.97, "Si71–S112": 2.11, "S112–H118": 2.54, "Si71–O106": 4.26}, "bonded_neighbours_Å": {"Si71": "O78 1.61, O65 1.63, O66 1.65, S112 2.11", "O106": "H107 0.96, H118 0.97", "S112": "C111 1.85, Si71 2.11", "H118": "O106 0.97"}, "bader_charges_e": {"Si71": 3.23, "O106": -1.17, "S112": -0.81, "H118": 0.57}, "gap_eV": {"r²SCAN+rVV10": 4.87, "HSE06-D3(BJ)": 5.66}, "dipole_e_Å": -0.24}, {"state": "the surface after the step", "is": "a minimum", "lengths_Å": {"Si71–S112": 2.1}, "bonded_neighbours_Å": {"Si71": "O78 1.61, O65 1.63, O66 1.65, S112 2.10", "S112": "C111 1.84, Si71 2.10"}, "bader_charges_e": {"Si71": 3.23, "S112": -0.8}, "gap_eV": {"r²SCAN+rVV10": 4.75, "HSE06-D3(BJ)": 5.53}, "band_edges_from_the_vacuum_eV": {"r²SCAN+rVV10": {"highest_filled": -6.15, "lowest_empty": -1.4}, "HSE06-D3(BJ)": {"highest_filled": -6.72, "lowest_empty": -1.19}}, "dipole_e_Å": -0.13}, {"state": "the leaving gas", "is": "a molecule of H₂O", "lengths_Å": {"H118–O106": 0.96}, "bonded_neighbours_Å": {"O106": "H118 0.96, H107 0.96", "H118": "O106 0.96"}, "bader_charges_e": {"O106": -1.14, "H118": 0.57}, "homo_lumo_gap_eV": {"r²SCAN+rVV10": 7.22, "HSE06-D3(BJ)": 7.97}}], "vibrations_at_its_top": {"method": "r²SCAN+rVV10, harmonic, with imaginary wavenumbers written as negative", "moving_atoms": "C2H7OSSi", "zero_point_energy_less_the_reactants_eV": -0.0, "wavenumbers_per_cm": [3697, 3114, 3098, 3090, 3037, 3023, 1899, 1492, 1485, 1470, 1393, 1290, 1273, 1149, 1074, 1047, 992, 849, 808, 784, 679, 672, 542, 521, 407, 355, 338, 259, 205, 165, 146, 108, 94, 72, 23, -555]}, "positions_Å": {"the saddle": "O65 10.75 1.70 13.43; O66 10.63 -0.81 13.94; Si71 10.29 0.65 14.65; O78 8.80 1.28 14.85; O106 11.68 1.29 15.60; H107 11.99 2.20 15.46; C110 11.26 -2.42 18.15; C111 11.07 -1.81 16.77; S112 10.04 -0.31 16.83; H113 11.85 -3.33 18.07; H114 11.76 -1.73 18.83; H115 10.29 -2.68 18.59; H116 12.04 -1.55 16.33; H117 10.58 -2.50 16.10; H118 11.30 0.90 16.57", "the surface after the step": "O65 10.76 1.79 13.43; O66 10.59 -0.80 13.90; Si71 10.29 0.69 14.53; O78 8.74 1.05 14.81; C110 13.72 -0.03 17.24; C111 12.72 -0.22 16.12; S112 11.28 0.90 16.37; H113 14.55 -0.73 17.11; H114 14.12 0.99 17.23; H115 13.26 -0.21 18.21; H116 13.18 0.00 15.16; H117 12.34 -1.24 16.10"}}, {"sort": "scission of its S–H bond", "equation": "EtSH → SEt* + H*, by S–H scission, opening one of the face's Si–O bonds", "reacting_bonds": {"where_the_path's_search_began": "with the molecule's H brought to an O atom bonded to two Si, and its S to a Si atom bonded to four O, across the bond between those", "bonds_to_form": ["H118–O89", "S112–Si62"], "bonds_to_break": ["S112–H118", "O89–Si62"]}, "outcome": "One saddle was found on the path.", "clusters": "A value “on a cluster” is the slab's in ωB97M-V, plus the named method's less ωB97M-V's on C2H12O4SSi2, which is cut from each structure around the reacting atoms, with H on its 6 cut bonds. A gas is its own cluster. Those runs are the DFT code's, all-electron and scalar-relativistic, with the functionals in x2c-TZVPPall with added diffuse functions, and with no counterpoise correction. CCSD(T) is on restricted Hartree–Fock orbitals, with a frozen core and frozen natural orbitals, in x2c-TZVPPall, and MP2 adds the step to x2c-QZVPPall with diffuse functions, without extrapolating. Whatever the cluster leaves out, such as most of a molecule's binding by dispersion, stays the hybrid's. As a test of the cut, the change from r²SCAN+rVV10 to ωB97M-V in the barrier differs by 0.05 eV between cluster and slab, or 4% of that value.", "values": [{"quantity": "barrier, from the bound molecule to the highest saddle", "eV": {"r²SCAN+rVV10": 1.49, "HSE06-D3(BJ)": 1.51, "optB88-vdW": 1.57, "rev-vdW-DF2": 1.52, "ωB97M-V": 1.65}, "agreement": "The slab's 5 methods with dispersion span 0.16 eV, or 11% of r²SCAN+rVV10's value."}, {"quantity": "energy of the highest saddle, from the reactants apart", "eV": {"r²SCAN+rVV10": 0.87, "CCSD(T) on a cluster": 1.09, "HSE06-D3(BJ)": 0.8, "optB88-vdW": 0.79, "rev-vdW-DF2": 0.91, "ωB97M-V": 1.01}, "agreement": "The slab's 5 methods with dispersion agree on the sign, and span 0.22 eV, or 25% of r²SCAN+rVV10's value."}, {"quantity": "reaction energy with all the products on the surface, from the reactants apart", "eV": {"r²SCAN+rVV10": -0.34, "CCSD(T) on a cluster": -0.32, "HSE06-D3(BJ)": -0.45, "optB88-vdW": -0.33, "rev-vdW-DF2": -0.15, "ωB97M-V": -0.35}, "agreement": "The slab's 5 methods with dispersion agree on the sign, and span 0.30 eV, or 88% of r²SCAN+rVV10's value."}], "states": [{"state": "the saddle", "is": "a saddle", "energy_eV": 0.87, "lengths_Å": {"H118–O89": 1.29, "S112–Si62": 2.3, "S112–H118": 1.57, "O89–Si62": 1.84}, "angles_deg": {"S112–H118–O89": 126, "Si62–O89–H118": 86, "H118–S112–Si62": 65, "O89–Si62–S112": 75}, "imaginary_wavenumber_per_cm": 1140, "bonded_neighbours_Å": {"Si62": "O68 1.63, O56 1.66, O49 1.67, O89 1.84, S112 2.30", "O89": "Si75 1.63, Si62 1.84", "S112": "H118 1.57, C111 1.83, Si62 2.30", "H118": "S112 1.57"}, "bader_charges_e": {"Si62": 3.26, "O89": -1.56, "S112": -0.6, "H118": 0.43, "sum over the atoms from the gas": -0.02}, "gap_eV": {"r²SCAN+rVV10": 5.63, "HSE06-D3(BJ)": 6.43}, "dipole_e_Å": -0.09}, {"state": "the path's end", "is": "a minimum", "energy_eV": -0.34, "lengths_Å": {"H118–O89": 0.97, "S112–Si62": 2.11, "S112–H118": 3.63, "O89–Si62": 3.31}, "bonded_neighbours_Å": {"Si62": "O56 1.60, O68 1.61, O49 1.66, S112 2.11", "O89": "H118 0.97, Si75 1.61", "S112": "C111 1.85, Si62 2.11", "H118": "O89 0.97"}, "bader_charges_e": {"Si62": 3.22, "O89": -1.52, "S112": -0.81, "H118": 0.67, "sum over the atoms from the gas": -0.02}, "gap_eV": {"r²SCAN+rVV10": 4.96, "HSE06-D3(BJ)": 5.7}, "dipole_e_Å": -0.21}]}], "rates": {"about": "Rates are by transition-state theory, from each named method's energies on r²SCAN+rVV10's structures, with a value for each temperature. The spread is the range of the methods' logarithms. rev-vdW-DF2 and optB88-vdW are close kin, so their agreement shows little. Gases are ideal, with their translation, rigid rotation, symmetry number and spin. Calculated vibrations are r²SCAN+rVV10's harmonic ones, of the whole molecule and of the surface's light atoms that it engages. A small imaginary one counts as real, and any under 50 cm⁻¹ is raised to that. Estimated vibrations come from a rule of ours, which turns a gas's rigid motions into soft vibrations and is fitted to calculated ones, so their prefactors are only typical ones. On 919 calculated states, most of them outside that fit, it misses the free energy's thermal part by 12% on average (about 13-fold in a rate at 280 °C), and by far more with bulky ligands, so it's shifted to match a like calculated state where there is one. Every site is taken to cover 0.2 nm², to match the calculated one, to ignore its neighbours and to trap each molecule that strikes it while it's empty. Desorption follows from that by detailed balance. “At once” marks a constant over kT/h, about 10¹³ s⁻¹, where this theory fails and no spread is given. A reaction's rate is how fast an unreacted site is converted for good, if that were its only reaction. A product can fall back until its by-product leaves, or until a further step uses it up, which is assumed to take a second. Only the time that a site spends unreacted is counted, so a rate can exceed that step's. The rate includes the wait for a molecule, so it can't exceed the collisions, and methods that all reach that limit may still differ on the barrier. Tunnelling, other conformers and a weakly bound molecule's free gliding are left out, so the spread isn't the whole error. These are single steps on an ideal face, and not rates of growth.", "celsius": [150, 250, 350, 450], "gas_pressure_Pa": 10, "log10_collisions_with_a_site_per_second": [4.5, 4.5, 4.4, 4.4], "the_whole_molecule": {"vibrations": "calculated", "entropy_of_adsorption_J_per_mol_K_at_250_C_and_1_bar": -149, "desorption": {"log10_prefactor_per_second_at_250_C": 16.0, "arrhenius_activation_energy_eV_at_250_C": {"r²SCAN+rVV10": 0.51, "rev-vdW-DF2": 0.49, "optB88-vdW": 0.66, "HSE06-D3(BJ)": 0.59, "ωB97M-V": 0.52}, "log10_rate_constant_per_second": {"r²SCAN+rVV10": [9.9, 11.1, 11.9, 12.4], "rev-vdW-DF2": [10.2, 11.3, 12.0, 12.6], "optB88-vdW": [8.1, 9.6, 10.6, 11.4], "HSE06-D3(BJ)": [8.9, 10.3, 11.2, 11.8], "ωB97M-V": [9.8, 11.0, 11.8, 12.4], "spread": [2.1, 1.7, 1.4, 1.2]}}, "log10_share_of_sites_taken_if_it_did_not_react": {"r²SCAN+rVV10": [-5.4, -6.7, -7.5, -8.0], "rev-vdW-DF2": [-5.6, -6.8, -7.6, -8.2], "optB88-vdW": [-3.6, -5.2, -6.2, -7.0], "HSE06-D3(BJ)": [-4.4, -5.8, -6.8, -7.4], "ωB97M-V": [-5.3, -6.6, -7.4, -8.0], "spread": [2.0, 1.6, 1.4, 1.2]}}, "reactions": [{"equation": "OH* + EtSH → SEt* + H₂O", "vibrations": "calculated and estimated", "over_its_transition_state_from_the_bound_molecule": {"log10_prefactor_per_second_at_250_C": 11.5, "arrhenius_activation_energy_eV_at_250_C": {"r²SCAN+rVV10": 1.59, "rev-vdW-DF2": 1.55, "optB88-vdW": 1.68, "HSE06-D3(BJ)": 1.65, "ωB97M-V": 1.74}, "log10_rate_constant_per_second": {"r²SCAN+rVV10": [-7.5, -3.9, -1.4, 0.4], "rev-vdW-DF2": [-7.0, -3.5, -1.1, 0.6], "optB88-vdW": [-8.5, -4.7, -2.1, -0.2], "HSE06-D3(BJ)": [-8.2, -4.4, -1.9, 0.0], "ωB97M-V": [-9.3, -5.3, -2.6, -0.7], "spread": [2.3, 1.8, 1.5, 1.3]}}, "log10_reverse_rate_constant_per_second": {"r²SCAN+rVV10": [1.6, 3.8, 5.3, 6.4], "rev-vdW-DF2": [2.0, 4.2, 5.6, 6.7], "optB88-vdW": [1.0, 3.4, 5.0, 6.1], "HSE06-D3(BJ)": [0.8, 3.2, 4.8, 6.0], "ωB97M-V": [-0.1, 2.5, 4.2, 5.5], "spread": [2.1, 1.7, 1.4, 1.2]}, "desorption_of_its_by_product": {"log10_rate_constant_per_second": {"r²SCAN+rVV10": [12.9, "at once", "at once", "at once"], "rev-vdW-DF2": ["at once", "at once", "at once", "at once"], "optB88-vdW": [12.8, "at once", "at once", "at once"], "HSE06-D3(BJ)": ["at once", "at once", "at once", "at once"], "ωB97M-V": ["at once", "at once", "at once", "at once"]}}, "log10_chance_that_a_colliding_molecule_reacts_before_it_leaves": {"r²SCAN+rVV10": [-17.4, -15.0, -13.3, -12.1], "rev-vdW-DF2": [-17.2, -14.8, -13.1, -11.9], "optB88-vdW": [-16.6, -14.4, -12.8, -11.6], "HSE06-D3(BJ)": [-17.1, -14.7, -13.1, -11.9], "ωB97M-V": [-19.1, -16.4, -14.5, -13.1], "spread": [2.5, 2.0, 1.7, 1.5]}, "log10_rate_per_site_per_second_if_it_were_the_only_reaction": {"r²SCAN+rVV10": [-12.9, -10.5, -8.9, -7.7], "rev-vdW-DF2": [-12.7, -10.3, -8.7, -7.5], "optB88-vdW": [-12.1, -9.9, -8.3, -7.2], "HSE06-D3(BJ)": [-12.6, -10.3, -8.7, -7.5], "ωB97M-V": [-14.6, -11.9, -10.0, -8.7], "spread": [2.5, 2.0, 1.7, 1.5]}}, {"equation": "EtSH → SEt* + H*, by S–H scission, opening one of the face's Si–O bonds", "note": "By r²SCAN+rVV10 at 250 °C its product mostly falls back, so its rate rests on the assumed further step, and would be higher if that is quicker.", "vibrations": "calculated", "over_its_transition_state_from_the_bound_molecule": {"log10_prefactor_per_second_at_250_C": 11.1, "arrhenius_activation_energy_eV_at_250_C": {"r²SCAN+rVV10": 1.43, "rev-vdW-DF2": 1.46, "optB88-vdW": 1.51, "HSE06-D3(BJ)": 1.45, "ωB97M-V": 1.58}, "log10_rate_constant_per_second": {"r²SCAN+rVV10": [-5.9, -2.7, -0.5, 1.1], "rev-vdW-DF2": [-6.3, -3.0, -0.7, 0.9], "optB88-vdW": [-6.9, -3.4, -1.1, 0.6], "HSE06-D3(BJ)": [-6.2, -2.9, -0.6, 1.0], "ωB97M-V": [-7.8, -4.2, -1.7, 0.0], "spread": [1.9, 1.5, 1.2, 1.1]}}, "log10_reverse_rate_constant_per_second": {"r²SCAN+rVV10": [-0.2, 2.3, 4.0, 5.2], "rev-vdW-DF2": [1.5, 3.6, 5.1, 6.2], "optB88-vdW": [0.9, 3.2, 4.7, 5.8], "HSE06-D3(BJ)": [-0.7, 1.9, 3.6, 4.9], "ωB97M-V": [-2.1, 0.7, 2.7, 4.1], "spread": [3.6, 2.9, 2.4, 2.1]}, "log10_rate_of_first_reaching_its_product_per_site_per_second": {"r²SCAN+rVV10": [-11.4, -9.3, -7.9, -6.9], "rev-vdW-DF2": [-11.9, -9.8, -8.3, -7.3], "optB88-vdW": [-10.5, -8.6, -7.3, -6.4], "HSE06-D3(BJ)": [-10.6, -8.7, -7.4, -6.4], "ωB97M-V": [-13.1, -10.8, -9.1, -7.9], "spread": [2.6, 2.2, 1.8, 1.5]}, "log10_rate_per_site_per_second_if_it_were_the_only_reaction": {"r²SCAN+rVV10": [-11.6, -11.7, -11.9, -12.1], "rev-vdW-DF2": [-13.4, -13.5, -13.5, -13.4], "optB88-vdW": [-11.4, -11.8, -12.0, -12.2], "HSE06-D3(BJ)": [-10.6, -10.6, -11.1, -11.4], "ωB97M-V": [-13.1, -11.6, -11.8, -12.0], "spread": [2.8, 2.9, 2.4, 2.0]}}]}, "run_times": ["placing of the adsorbate's starts, by geometry alone: 4 s on 4 vCPUs (AMD EPYC).", "relaxations with a learned potential, and not DFT, 2 runs (118 atoms): 2 to 45 s each on one shared H100.", "anneals by molecular dynamics, and relaxations with a learned potential, and not DFT, 3 runs (115 to 118 atoms): 41 to 49 s each on one shared H100.", "search for poses with the learned potential PET-MAD-S 1.6.0 and D3 (118 atoms): 1,745 s on 16 vCPUs (AMD EPYC).", "r²SCAN+rVV10 relaxation, with the learned potential PET-MAD choosing the steps, 12 runs (109 to 118 atoms): 34 to 92 s each on 16 vCPUs (AMD EPYC).", "r²SCAN+rVV10 single point, with a search for lower electronic states, 13 runs (109 to 118 atoms): 43 to 60 s each on 16 vCPUs (AMD EPYC).", "r²SCAN+rVV10 relaxation of a molecule in the DFT code, with the learned potential PET-MAD choosing the steps, 2 runs (3 to 9 atoms): 17 to 18 s each on 8 vCPUs (AMD EPYC).", "r²SCAN+rVV10 single point of a molecule in the DFT code, with a search for lower electronic states, 2 runs (3 to 9 atoms): 16 to 20 s each on 8 vCPUs (AMD EPYC).", "search for the step's paths with the learned potential PET-MAD and D3(BJ), 2 runs (118 atoms): 2,795 to 3,017 s each on 16 vCPUs (AMD EPYC).", "first guesses at the step's saddles with the learned potential PET-MAD and D3(BJ), 2 runs (118 atoms): 404 to 458 s each on 16 vCPUs (AMD EPYC).", "searches for saddles and their ends with a learned potential, and not DFT, 6 runs (118 atoms): 46 to 138 s each on one shared H100.", "turning groups about their bonds, with no energies, 2 runs: 2 s each on 4 vCPUs (AMD EPYC).", "checks of the proposed structures with the learned potential PET-MAD and D3(BJ), 2 runs (118 atoms): 164 to 183 s each on 8 vCPUs (AMD EPYC).", "r²SCAN+rVV10 search for saddles and their ends in the DFT code, with the learned potential PET-MAD choosing the steps, 2 runs (118 atoms): 1,153 to 1,167 s each on 16 vCPUs (AMD EPYC, Intel Xeon).", "rev-vdW-DF2 single point of a molecule in the DFT code, with a search for lower electronic states, 2 runs (3 to 9 atoms): 14 to 16 s each on 8 vCPUs (AMD EPYC).", "optB88-vdW single point of a molecule in the DFT code, with a search for lower electronic states, 2 runs (3 to 9 atoms): 13 to 19 s each on 8 vCPUs (AMD EPYC).", "HSE06-D3(BJ) single point of a molecule in the DFT code, with a search for lower electronic states, 2 runs (3 to 9 atoms): 14 to 21 s each on 8 vCPUs (AMD EPYC).", "ωB97M-V single point of a molecule in the DFT code, with a search for lower electronic states, 2 runs (3 to 9 atoms): 39 to 55 s each on 8 vCPUs (AMD EPYC).", "rev-vdW-DF2 single point, with a search for lower electronic states, 2 runs (109 to 118 atoms): 36 to 44 s each on 16 vCPUs (AMD EPYC).", "optB88-vdW single point, with a search for lower electronic states, 2 runs (109 to 118 atoms): 33 to 48 s each on 16 vCPUs (AMD EPYC, Intel Xeon).", "HSE06-D3(BJ) single point, with a search for lower electronic states, 2 runs (109 to 118 atoms): 13 to 15 s each on one H200.", "ωB97M-V single point, with a search for lower electronic states, 2 runs (109 to 118 atoms): 24 to 31 s each on one H200.", "rev-vdW-DF2 single points on 3 structures in the DFT code, with a search for lower electronic states (118 atoms): 180 s on 16 vCPUs (Intel Xeon).", "optB88-vdW single points on 3 structures in the DFT code, with a search for lower electronic states (118 atoms): 135 s on 16 vCPUs (AMD EPYC).", "HSE06-D3(BJ) single points on 3 structures in the DFT code, with a search for lower electronic states (118 atoms): 45 s on one H200.", "ωB97M-V single points on 3 structures in the DFT code, with a search for lower electronic states (118 atoms): 75 s on one H200.", "rev-vdW-DF2 single points on 4 structures in the DFT code, with a search for lower electronic states (118 atoms): 235 s on 16 vCPUs (Intel Xeon).", "optB88-vdW single points on 4 structures in the DFT code, with a search for lower electronic states (118 atoms): 180 s on 16 vCPUs (AMD EPYC).", "HSE06-D3(BJ) single points on 4 structures in the DFT code, with a search for lower electronic states (118 atoms): 69 s on one H200.", "ωB97M-V single points on 4 structures in the DFT code, with a search for lower electronic states (118 atoms): 112 s on one H200.", "r²SCAN+rVV10 force constants by finite differences in the DFT code, 7 runs (109 to 118 atoms): 106 to 1,172 s each on 16 vCPUs (AMD EPYC, Intel Xeon).", "r²SCAN+rVV10 force constants by finite differences in the DFT code (9 atoms): 168 s on 8 vCPUs (AMD EPYC).", "single points of a molecule or a capped cluster in HSE06-D3(BJ), ωB97M-V, r²SCAN+rVV10, in a triple-zeta basis, in the DFT code, 11 runs (3 to 21 atoms): 3 to 17 s each on 8 vCPUs (AMD EPYC, Intel Xeon).", "CCSD(T) of a molecule or a capped cluster in a triple-zeta basis, with MP2 in a quadruple-zeta one, in the DFT code, 8 runs (12 to 21 atoms): 23 to 96 s each on 16 vCPUs (AMD EPYC, Intel Xeon).", "CCSD(T) of a molecule or a capped cluster in a triple-zeta basis, with MP2 in a quadruple-zeta one, in the DFT code, 3 runs (3 to 9 atoms): 5 to 22 s each on 8 vCPUs (AMD EPYC)."]}